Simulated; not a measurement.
{"formula": "OsB2", "space_group": "Pmmn", "property": "relaxed structure and ground state", "method": {"name": "r²SCAN+D4", "program": "dft", "in_general": "The crystal is relaxed with density functional theory in a plane-wave PAW code, using r²SCAN+D4, with spin. That is r²SCAN, a meta-GGA functional, with the D4 correction for dispersion forces. DFT starts from a learned potential's guess (PET-MAD or PET-OMat) where that lies near the starting structure, and from the starting structure too where the guess goes far. A few collinear magnetic orders are tried wherever a moment survives, and the relaxation keeps the starting symmetry unless such an order lowers it. All this is at 0 K, for perfectly ordered crystals, without zero-point energy, spin–orbit coupling or a Hubbard U. D4 adds an attraction between pairs of atoms, whose strength goes by their elements, their numbers of neighbours and their estimated charges, and a term for triples. For many elements the pairs' strength can change abruptly with the number of neighbours, which put steps of up to 40 meV per atom in the energies of their measured crystals as we scaled the cells. Such steps turned up with Be, Na, Mg, K, Ca, Cr, Mn, Fe, Co, Ni, Rb, Sr, Tc, Ru, Pd, In, Sn, Cs, Ba, Eu, Re, Os, Tl and Pb, though seldom with some of them. Smaller ones, of up to about 7 meV per atom, also turned up with some of the other elements, most often Mo and W."}, "notes": ["The dispersion term of r²SCAN+D4 can change abruptly with an atom's number of neighbours. As we scaled measured crystals' cells, this put steps of up to 13 meV per atom in the energies of some with Os. We didn't check this crystal or its elements' references for such a step. One could make its cell and energy wrong."], "structure": {"origin_choice": 2, "cell": {"a": 2.869, "b": 4.672, "c": 4.067}, "sites": [["Os", "2a", 0.25, 0.25, 0.1556], ["B", "4e", 0.25, 0.0558, 0.6386]], "relaxed_in": "r²SCAN+D4", "starting_structure": "a measured one from the Crystallography Open Database", "before_relaxation": {"space_group": "Pmmn", "origin_choice": 2, "cell": {"a": 2.872, "b": 4.684, "c": 4.076}, "sites": [["Os", "2a", 0.25, 0.25, 0.1535], ["B", "4e", 0.25, 0.058, 0.632]]}}, "values": {"volume_Å3_per_atom": 9.09, "density_g_per_cm3": 12.9, "formation_energy_eV_per_atom": -0.242, "band_gap_eV": 0.0, "magnetic_order": "none"}, "measured": ["Measured at an unlisted temperature: a = 2.872 Å, b = 4.684 Å and c = 4.076 Å (Acta Chemica Scandinavica, 1963; COD 1510804). The relaxed volume is 0.6% smaller. In the measured cell, the relaxed fractional coordinates put every atom within 0.03 Å of its measured place."], "notes_on_the_results": {"notes": ["Relaxed OsB₂: space group Pmmn, 6 atoms in the primitive cell, 9.09 Å³ per atom, 12.90 g/cm³", "Neighbours: Os has 8 B (2 at 2.16, 4 at 2.19 and 2 at 2.29 Å) and 6 Os (2 at 2.87 and 4 at 3.02 Å). B has 3 B (1 at 1.81 and 2 at 1.90 Å) and 4 Os (1 at 2.16, 2 at 2.19 and 1 at 2.29 Å).", "Formation energy: −0.242 eV per atom, from hcp Os (space group P6_3/mmc) and α-rhombohedral B (space group R-3m).", "Magnetism: no moments. No lower state came from starting with parallel spins.", "Band gap (r²SCAN+D4): none, so it is a metal. The density of states at the Fermi level, averaged over about 0.1 eV, is 0.18 per eV per atom."]}, "run_times": {"this_calculation": ["r²SCAN+D4 single point, 5 runs (6 atoms): from 4 s (160 k-points, spin-polarised) to 7 s (1,584 k-points) on 4 vCPUs (AMD EPYC), summing to 26 s.", "r²SCAN+D4 relaxation (6 atoms, 672 k-points, 6 steps): 8 s on 4 vCPUs (AMD EPYC).", "r²SCAN+D4 relaxation (6 atoms, 1,584 k-points, 4 steps): 7 s on 16 vCPUs (AMD EPYC).", "r²SCAN+D4 single point with band energies (6 atoms, 756 k-points, bands at 584 k-points): 9 s on 4 vCPUs (AMD EPYC).", "Together these used 4.7 vCPU-minutes."]}}